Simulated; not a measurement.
{"film": "amorphous Hf₂Si₂O₅N₂", "gas": "H₂O", "bond": "Si–O", "reaction": "Si–O + H₂O → Si–OH + H–O", "method": "Plane-wave PAW DFT in VASP 6.6.1, at Γ, in fixed periodic cells with one molecule and no spin. The learned potential PET-MAD, with D3(BJ), proposed paths from each bond's roomiest sides, chose the bonds that DFT repeats, and chose the optimiser's steps. r²SCAN+rVV10 converged every minimum and saddle on its own forces at 400 eV, and relaxed down both sides of each saddle. Vibrations, and the energies that an outcome or a doubt quotes, are also at those settings. The other energies are single points at those structures, at 600 eV and with harder PAW datasets for most non-metals, in r²SCAN+rVV10, r²SCAN, rev-vdW-DF2 and PBE0-D3(BJ), of which the last three may prefer other structures. The top and the products were also tried as a triplet and with opposed spins, in r²SCAN+rVV10.", "cells": "The film is modelled by 6 periodic cells, with no surface, which were chosen from 12 for a low energy, a wide gap and few dangling bonds. First the learned potential PET-MAD-S 1.6 quenched them from the melt at a median of about 70 K/ps, with springs to keep hot anions from pairing. r²SCAN, in an earlier build of our DFT code, then aged each by keeping whichever of over 100 local disturbances lowered it, and r²SCAN+rVV10 relaxed it to zero stress. This record uses 3 of them, with their atoms relaxed again in VASP.", "atoms_in_a_cell": {"Hf": 20, "N": 20, "O": 50, "Si": 20}, "check_against_measurements": "These reactions missed our check against the literature, which is thin, and covers only H₂O and H₂ at Si–O, Ge–O, Si–Si and Si–N. With zero-point energies, r²SCAN+rVV10's lowest energies of reaction were 0.5 to 1.6 eV under four measured enthalpies, in silica, a sodium silicate and amorphous silicon, with one sign right. That mean error of 1.1 eV, or 530% of their size, misses both our first mark of 35% and the looser 0.3 eV that replaced it. Looking afterwards, we found each measured value between our lowest and typical ones, so these quickly made cells' most strained bonds are probably weaker than those that such measurements see. Only two of three measured orders were right, as H₂ came out harder to free from silicon than from its nitride. Two barriers met their mark of 25% on average, which says little: H₂'s release from silicon was 36% too high, and SiO₂'s typical barrier for H₂O matched a value that a model only extrapolates from the growth of cracks.", "known_errors": "In 14 such reactions of small molecules, all four functionals put the top too low against CCSD(T), by 0.16 to 0.23 eV on average (12 to 18%). So their agreement doesn't bound the error, and a rate may be 10³ to 10⁴ times too high at 25 °C, though tunnelling would raise the true one. Their energies of reaction were 0.03 to 0.05 eV off (4 to 8%). At 26 bonds in films, none of them a sulphide or selenide, our second DFT code agreed in r²SCAN+rVV10 to about 0.01 eV (1 to 2%). So did a 2×2×2 mesh, but for In₂O₃ and silicon's Si–Si, where it was 0.05 to 0.08 eV higher (3 to 13%). The search can miss the molecule's lowest pose near a bond, which leaves a barrier too low. The rest is by the learned potential. In a cell twice as wide, tops moved by 0.05 eV on average (3%) and products by 0.08 eV (13%), mostly down. The choice of random bonds leaves a typical value unsure by about 0.2 eV (11% of a top, and 27% of an energy of reaction), and a lowest value depends on these cells' few most strained bonds. The search is less sure in a film with a metal. In three of six such cases, twice the effort found a top or products 0.3 to 0.4 eV lower (about half the lowest values' mean size). It moved medians by up to 0.4 eV (45% of their mean size) for H₂O, and by up to 1.9 eV (160%) for HBr in Al₂O₃, so a large molecule's typical values in a dense film mean little.", "definitions": "The molecule H–Y splits across one of the film's bonds M–X, to give M–Y and X–H. Here M is Si, X is O, and Y is the molecule's O. In a silicate X may have no second Si, so that the reaction there cuts no bridge between two Si. Energies over the free gas include the strain of making room in a cell of fixed volume, which a surface would spare, and which can outweigh the bonds' own energies in a dense film or for a large molecule. The molecule reacts alone, inside the film. A second molecule, a surface, a charge or a radical can lower the barrier greatly. Other reactions, as where H goes to an atom that isn't bonded to M, weren't searched, and may be easier or end lower. These products too may lie lower once they have moved further apart. The top is the path's highest saddle, and the barrier counts from the lowest minimum found before it, which is usually the intact molecule near the bond or bound to M. Its way through the film to that minimum isn't included, and may be the slower step. The potential also proposed other forms of the molecule and of the products near the path's two ends, and the ways between those and the path weren't followed. The energy of reaction is that of the products' lowest form found. Where the film relaxed lower once the gas was taken away, energies count from that. Rates are for one bond, by harmonic transition-state theory, with no tunnelling or back reaction. Only the molecule, M, X and X's own H vibrate, none more softly than 60 cm⁻¹. A prefactor goes with the barrier as given, and so holds the zero-point term. The rate at 1 bar is the rate once there times the chance that a molecule is there, in equilibrium with an ideal gas, and free energies have each gas at 1 bar. The film needn't last at these temperatures.", "search": "The cells have 149 such bonds. The potential searched 24 at random, and 24 more whose tops or products were their cell's lowest in a quicker look at the rest. At the random ones it found a saddle at 19, products that didn't last at 3, no path at 1 and the molecule splitting at another bond first at 1. Those counts aren't DFT's. At each bond with a barrier the potential then tried eight more poses of the intact molecule, and any in which the film had moved far or settled was passed over. DFT relaxed the lowest if it looked likely to add at least 0.08 eV and a tenth to the barrier, beyond any lasting change of the film at the path's start. ", "summary_eV": {"the lowest top over the free gas": {"r²SCAN+rVV10": -0.21, "r²SCAN": 0.06, "rev-vdW-DF2": -0.08, "PBE0-D3(BJ)": -0.04, "note": "M and X stay bonded."}, "the barrier at the bond with the lowest top": {"r²SCAN+rVV10": 0.68, "r²SCAN": 0.7, "rev-vdW-DF2": 0.68, "PBE0-D3(BJ)": 0.77, "note": "M and X stay bonded."}, "the lowest energy of reaction": {"r²SCAN+rVV10": -1.12, "r²SCAN": -0.87, "rev-vdW-DF2": -0.75, "PBE0-D3(BJ)": -1.15, "note": "With the gas taken from the path's start, the film relaxes to a form 0.27 eV over its first, so energies over the bare film may be too high by as much, and the barrier off by as much."}, "a typical top over the free gas": {"r²SCAN+rVV10": 1.68, "r²SCAN": 1.96, "rev-vdW-DF2": 1.71, "PBE0-D3(BJ)": 1.79, "note": "It's over 3 bonds. M and X stay bonded at 2 of them. A doubt at one of them: The path's stretches weren't all joined by saddles' own descents, so it may have a further hump. The path's own end is only 0.18 eV under its top, so the way on to the products' lowest form may pass higher."}, "a typical barrier": {"r²SCAN+rVV10": 2.2, "r²SCAN": 2.2, "rev-vdW-DF2": 2.06, "PBE0-D3(BJ)": 2.2, "note": "It's over 3 bonds. M and X stay bonded at 2 of them. A doubt at one of them: The path's stretches weren't all joined by saddles' own descents, so it may have a further hump. The path's own end is only 0.18 eV under its top, so the way on to the products' lowest form may pass higher."}, "a typical energy of reaction": {"r²SCAN+rVV10": 0.44, "r²SCAN": 0.74, "rev-vdW-DF2": 0.49, "PBE0-D3(BJ)": 0.58, "note": "It's over 3 bonds. M and X stay bonded at 2 of them."}}, "methods_agree_on": {"the sign of the lowest energy of reaction": true, "the sign of a typical energy of reaction": true, "the order of the bonds' tops": true, "the order of their energies of reaction": true}, "bonds": [{"cell": 1, "atoms_M_and_X": [92, 84], "chosen_for": "being typical", "outcome": "The path has one saddle. The barrier counts from another minimum of the molecule's, which lies 0.80 eV under the path's start. The molecule rests on another atom than M, and the barrier includes its move from there, where it may split more easily. M and X stay bonded in the products.", "over_the_free_gas_and_the_bare_film_eV": {"before the top": {"r²SCAN+rVV10": 0.55, "r²SCAN": 0.85, "rev-vdW-DF2": 0.67, "PBE0-D3(BJ)": 0.71}, "top": {"r²SCAN+rVV10": 1.97, "r²SCAN": 2.26, "rev-vdW-DF2": 2.01, "PBE0-D3(BJ)": 2.02}, "products": {"r²SCAN+rVV10": 0.08, "r²SCAN": 0.38, "rev-vdW-DF2": 0.15, "PBE0-D3(BJ)": 0.18}}, "barrier_eV": {"r²SCAN+rVV10": 1.42, "r²SCAN": 1.41, "rev-vdW-DF2": 1.34, "PBE0-D3(BJ)": 1.31}, "r²SCAN+rVV10": {"zero-point_energies_to_add_eV": {"before the top": 0.11, "top": 0.02, "products": 0.15}, "top's_imaginary_wavenumber_with_the_rest_of_the_film_held_per_cm": 849, "bare_film": {"M's_neighbours_Å": "O 1.59, O 1.62, O 1.65, O 1.66", "X's_neighbours_Å": "Si 1.59, Hf 2.00", "angles_at_X_from_M_degrees": [129], "distances_Å": {"M–X": 1.59}, "Bader_charges": {"M": 3.24, "X": -1.5}, "gap_at_Γ_eV": {"r²SCAN+rVV10": 3.65, "PBE0-D3(BJ)": 5.32}}, "before the top": {"distances_Å": {"M–X": 1.6, "M–Y": 2.97, "Y–H": 0.97, "X–H": 2.08}, "Bader_charges": {"M": 3.23, "X": -1.49, "Y": -1.31, "H": 0.63}, "Y's_neighbours_Å": "H 0.97, H 1.07, Hf 2.24, Hf 2.34", "other_bonds_changed": {"made": {"Hf–O(Y)": 2}}, "gap_at_Γ_eV": {"r²SCAN+rVV10": 3.74, "PBE0-D3(BJ)": 5.43}}, "top": {"distances_Å": {"M–X": 1.72, "M–Y": 1.87, "Y–H": 1.27, "X–H": 1.15}, "Bader_charges": {"M": 3.24, "X": -1.43, "Y": -1.43, "H": 0.61}, "gap_at_Γ_eV": {"r²SCAN+rVV10": 3.58, "PBE0-D3(BJ)": 5.26}}, "products": {"distances_Å": {"M–X": 1.76, "M–Y": 1.76, "Y–H": 3.1, "X–H": 0.97}, "Bader_charges": {"M": 3.25, "X": -1.4, "Y": -1.45, "H": 0.64}, "Y's_neighbours_Å": "H 0.99, Si 1.76, Hf 2.19", "other_bonds_changed": {"made": {"Hf–O(Y)": 1}}, "gap_at_Γ_eV": {"r²SCAN+rVV10": 3.61, "PBE0-D3(BJ)": 5.29}}, "atoms_about_M_at_the_top_Å": "Si(M) 0.00 0.00 0.00; O -0.94 1.19 0.70; O 0.52 0.41 -1.55; O 1.33 0.42 0.98; O(X) 0.11 -1.68 0.33; O(Y) -1.64 -0.69 -0.55; H(H) -0.99 -1.62 0.01; H -1.79 -0.68 -1.52; Si 1.33 1.59 2.14; N -1.03 -0.73 2.86; N 2.12 -1.92 -1.48; Hf 0.34 -3.09 -1.20; O -2.10 0.00 -2.89; O -2.26 -2.67 1.43; Si -1.21 -2.42 2.72; N -3.68 -0.11 1.29; O -1.64 -3.36 -1.61; Si -3.62 -1.75 0.94; O 0.21 -3.33 2.53; O -0.38 -4.46 0.42; O -3.80 -2.35 -0.57", "rates": {"25 °C": {"log10_prefactor_per_s": 14.3, "log10_rate_once_there_per_s": -9.7, "log10_rate_at_1_bar_per_s": -28.8, "its_range_over_the_methods": [-33.7, -28.8], "free_energy_of_reaction_eV": 0.7}, "400 °C": {"log10_prefactor_per_s": 13.8, "log10_rate_once_there_per_s": 3.1, "log10_rate_at_1_bar_per_s": -10.5, "its_range_over_the_methods": [-12.6, -10.5], "free_energy_of_reaction_eV": 1.37}, "900 °C": {"log10_prefactor_per_s": 13.6, "log10_rate_once_there_per_s": 7.5, "log10_rate_at_1_bar_per_s": -4.1, "its_range_over_the_methods": [-5.3, -4.1], "free_energy_of_reaction_eV": 2.24}}}}, {"cell": 2, "atoms_M_and_X": [91, 85], "chosen_for": "being typical", "outcome": "The path has 2 saddles. The barrier counts from another minimum of the molecule's, which lies 0.45 eV under the path's start. The molecule rests on another atom than M, and the barrier includes its move from there, where it may split more easily. With the rest of the film held, the reacting atoms have no unstable vibration at the top, so their softest stands in for it, and any rate is rougher. The products' lowest form is 0.11 eV under the path's own end. M and X stay bonded in the products.", "over_the_free_gas_and_the_bare_film_eV": {"before the top": {"r²SCAN+rVV10": -1.84, "r²SCAN": -1.55, "rev-vdW-DF2": -1.63, "PBE0-D3(BJ)": -1.67}, "top": {"r²SCAN+rVV10": 0.98, "r²SCAN": 1.26, "rev-vdW-DF2": 1.04, "PBE0-D3(BJ)": 1.13}, "products": {"r²SCAN+rVV10": 0.72, "r²SCAN": 1.0, "rev-vdW-DF2": 0.74, "PBE0-D3(BJ)": 0.88}}, "barrier_eV": {"r²SCAN+rVV10": 2.82, "r²SCAN": 2.81, "rev-vdW-DF2": 2.67, "PBE0-D3(BJ)": 2.8}, "r²SCAN+rVV10": {"zero-point_energies_to_add_eV": {"before the top": 0.11, "top": 0.08, "products": 0.11}, "each_step's_start,_saddle_and_end_over_the_path's_start,_at_the_search's_settings,_eV": [[0.0, 0.8, 0.78], [0.71, 2.41, 2.23]], "bare_film": {"M's_neighbours_Å": "O 1.59, O 1.61, O 1.69, N 1.70", "X's_neighbours_Å": "Si 1.59, Si 1.60", "angles_at_X_from_M_degrees": [171], "distances_Å": {"M–X": 1.59}, "Bader_charges": {"M": 3.22, "X": -1.65}, "gap_at_Γ_eV": {"r²SCAN+rVV10": 3.14, "PBE0-D3(BJ)": 4.85}}, "before the top": {"distances_Å": {"M–X": 1.59, "M–Y": 4.54, "Y–H": 1.03, "X–H": 3.25}, "Bader_charges": {"M": 3.22, "X": -1.65, "Y": -1.34, "H": 0.67}, "Y's_neighbours_Å": "H 0.99, H 1.03, Hf 2.45, Hf 2.48", "other_bonds_changed": {"made": {"Hf–O(Y)": 2, "Hf–O": 1}, "parted": {"Hf–O": 1}}, "gap_at_Γ_eV": {"r²SCAN+rVV10": 3.21, "PBE0-D3(BJ)": 4.9}}, "top": {"distances_Å": {"M–X": 1.77, "M–Y": 2.29, "Y–H": 3.47, "X–H": 0.99}, "Bader_charges": {"M": 3.19, "X": -1.52, "Y": -1.32, "H": 0.66}, "other_bonds_changed": {"made": {"Hf–O(Y)": 1}}, "gap_at_Γ_eV": {"r²SCAN+rVV10": 3.19, "PBE0-D3(BJ)": 4.9}}, "products": {"distances_Å": {"M–X": 1.85, "M–Y": 1.86, "Y–H": 3.39, "X–H": 1.01}, "Bader_charges": {"M": 3.2, "X": -1.53, "Y": -1.42, "H": 0.64}, "Y's_neighbours_Å": "H 0.97, Si 1.86, Hf 2.21", "other_bonds_changed": {"made": {"Hf–O(Y)": 1}}, "gap_at_Γ_eV": {"r²SCAN+rVV10": 3.15, "PBE0-D3(BJ)": 4.83}}, "atoms_about_M_at_the_top_Å": "Si(M) 0.00 0.00 0.00; O -0.09 -1.53 -0.50; O -0.18 1.20 -1.14; N -1.43 0.16 0.95; O(X) 0.95 0.87 1.21; H(H) 0.32 1.30 1.83; O(Y) 2.15 -0.75 -0.28; H 2.72 -0.13 -0.76; Si -2.20 1.58 1.42; Hf 1.56 -2.67 -1.01; Si 2.54 1.44 1.59; O 2.02 0.94 -2.59; N 1.73 -1.95 -2.89; N -1.42 2.52 2.61; O 3.52 1.71 0.38; O 2.97 0.28 2.62; O 2.08 2.81 2.26", "rates": {"25 °C": {"log10_prefactor_per_s": 13.2, "log10_rate_once_there_per_s": -34.4, "log10_rate_at_1_bar_per_s": -34.4, "its_range_over_the_methods": [-34.4, -31.9], "free_energy_of_reaction_eV": 1.28}, "400 °C": {"log10_prefactor_per_s": 13.1, "log10_rate_once_there_per_s": -7.9, "log10_rate_at_1_bar_per_s": -7.9, "its_range_over_the_methods": [-7.9, -6.8], "free_energy_of_reaction_eV": 1.93}, "900 °C": {"log10_prefactor_per_s": 13.2, "log10_rate_once_there_per_s": 1.1, "log10_rate_at_1_bar_per_s": 0.2, "its_range_over_the_methods": [-0.9, 0.2], "free_energy_of_reaction_eV": 2.75}}}, "doubts": ["Some of these results are doubtful; see the notes after them."], "notes_on_the_results": {"doubts": ["The path's stretches weren't all joined by saddles' own descents, so it may have a further hump.", "The path's own end is only 0.18 eV under its top, so the way on to the products' lowest form may pass higher."]}}, {"cell": 2, "atoms_M_and_X": [98, 44], "chosen_for": "a low top and low products", "outcome": "The path has one saddle. The molecule rests on another atom than M, and the barrier includes its move from there, where it may split more easily. With the rest of the film held, the reacting atoms have no unstable vibration at the top, so their softest stands in for it, and any rate is rougher. The products' lowest form is 0.63 eV under the path's own end.", "over_the_free_gas_and_the_bare_film_eV": {"before the top": {"r²SCAN+rVV10": -1.5, "r²SCAN": -1.25, "rev-vdW-DF2": -1.15, "PBE0-D3(BJ)": -1.51}, "top": {"r²SCAN+rVV10": 0.2, "r²SCAN": 0.48, "rev-vdW-DF2": 0.37, "PBE0-D3(BJ)": 0.23}, "products": {"r²SCAN+rVV10": -1.12, "r²SCAN": -0.87, "rev-vdW-DF2": -0.75, "PBE0-D3(BJ)": -1.15}}, "barrier_eV": {"r²SCAN+rVV10": 1.7, "r²SCAN": 1.72, "rev-vdW-DF2": 1.52, "PBE0-D3(BJ)": 1.74}, "r²SCAN+rVV10": {"zero-point_energies_to_add_eV": {"before the top": 0.11, "top": 0.07, "products": 0.1}, "bare_film": {"M's_neighbours_Å": "O 1.59, O 1.62, O 1.65, N 1.70", "X's_neighbours_Å": "Si 1.62, Si 1.63", "angles_at_X_from_M_degrees": [132], "distances_Å": {"M–X": 1.62}, "Bader_charges": {"M": 3.21, "X": -1.64}, "gap_at_Γ_eV": {"r²SCAN+rVV10": 3.14, "PBE0-D3(BJ)": 4.85}}, "before the top": {"distances_Å": {"M–X": 1.65, "M–Y": 3.4, "Y–H": 0.99, "X–H": 1.79}, "Bader_charges": {"M": 3.21, "X": -1.64, "Y": -1.34, "H": 0.67}, "Y's_neighbours_Å": "H 0.99, H 1.01, Hf 2.39, Hf 2.64", "other_bonds_changed": {"made": {"Hf–O": 1, "Hf–O(Y)": 1}, "parted": {"Hf–O": 1}}, "gap_at_Γ_eV": {"r²SCAN+rVV10": 3.42, "PBE0-D3(BJ)": 5.13}}, "top": {"distances_Å": {"M–X": 1.96, "M–Y": 2.07, "Y–H": 1.56, "X–H": 1.01}, "Bader_charges": {"M": 3.16, "X": -1.53, "Y": -1.38, "H": 0.66}, "other_bonds_changed": {"made": {"Hf–O": 1, "Hf–O(Y)": 1}, "parted": {"Hf–O": 1}}, "gap_at_Γ_eV": {"r²SCAN+rVV10": 3.42, "PBE0-D3(BJ)": 5.14}}, "products": {"distances_Å": {"M–X": 2.98, "M–Y": 1.69, "Y–H": 2.96, "X–H": 0.98}, "Bader_charges": {"M": 3.2, "X": -1.5, "Y": -1.5, "H": 0.69}, "Y's_neighbours_Å": "H 1.03, Si 1.69, Hf 2.36", "other_bonds_changed": {"made": {"Hf–O": 3, "Hf–O(Y)": 1}, "parted": {"Hf–N": 1, "Hf–O": 2}}, "gap_at_Γ_eV": {"r²SCAN+rVV10": 3.48, "PBE0-D3(BJ)": 5.18}}, "atoms_about_M_at_the_top_Å": "Si(M) 0.00 0.00 0.00; O 1.04 1.05 0.74; O -1.41 0.87 0.26; N -0.06 0.27 -1.66; O(X) -0.98 -1.68 0.22; O(Y) 1.33 -1.51 0.46; H(H) -0.12 -2.10 0.53; H 1.34 -1.37 1.44; Hf -1.72 1.49 -1.94; O 0.63 -0.56 2.99; Si -1.45 -2.91 -0.93; N 0.09 -3.14 -1.73; O 3.27 -0.48 1.70; O -3.45 -1.36 1.31; Hf 3.43 -2.19 0.19; O 2.74 -2.33 -1.97; N -2.99 -2.64 -1.52; N -1.34 -4.54 -0.29", "rates": {"25 °C": {"log10_prefactor_per_s": 13.3, "log10_rate_once_there_per_s": -15.4, "log10_rate_at_1_bar_per_s": -15.4, "its_range_over_the_methods": [-16.1, -12.3], "free_energy_of_reaction_eV": -0.56}, "400 °C": {"log10_prefactor_per_s": 13.1, "log10_rate_once_there_per_s": 0.3, "log10_rate_at_1_bar_per_s": 0.3, "its_range_over_the_methods": [0.0, 1.2], "free_energy_of_reaction_eV": 0.1}, "900 °C": {"log10_prefactor_per_s": 13.0, "log10_rate_once_there_per_s": 5.7, "log10_rate_at_1_bar_per_s": 3.6, "its_range_over_the_methods": [2.4, 3.6], "free_energy_of_reaction_eV": 0.93}}}, "doubts": ["Some of these results are doubtful; see the notes after them."], "notes_on_the_results": {"doubts": ["With the gas taken from the path's start, the film relaxes to a form 0.27 eV over its first, so energies over the bare film may be too high by as much, and the barrier off by as much."]}}, {"cell": 3, "atoms_M_and_X": [97, 73], "chosen_for": "a low top", "outcome": "The path has one saddle. The barrier counts from another minimum of the molecule's, which lies 0.12 eV under the path's start. The molecule rests on another atom than M, and the barrier includes its move from there, where it may split more easily. M and X stay bonded in the products.", "over_the_free_gas_and_the_bare_film_eV": {"before the top": {"r²SCAN+rVV10": -0.89, "r²SCAN": -0.64, "rev-vdW-DF2": -0.77, "PBE0-D3(BJ)": -0.81}, "top": {"r²SCAN+rVV10": -0.21, "r²SCAN": 0.06, "rev-vdW-DF2": -0.08, "PBE0-D3(BJ)": -0.04}, "products": {"r²SCAN+rVV10": -0.51, "r²SCAN": -0.23, "rev-vdW-DF2": -0.37, "PBE0-D3(BJ)": -0.37}}, "barrier_eV": {"r²SCAN+rVV10": 0.68, "r²SCAN": 0.7, "rev-vdW-DF2": 0.68, "PBE0-D3(BJ)": 0.77}, "r²SCAN+rVV10": {"zero-point_energies_to_add_eV": {"before the top": 0.13, "top": 0.03, "products": 0.11}, "top's_imaginary_wavenumber_with_the_rest_of_the_film_held_per_cm": 100, "bare_film": {"M's_neighbours_Å": "O 1.60, O 1.64, O 1.69, N 1.69", "X's_neighbours_Å": "Si 1.64, Hf 2.17, Hf 2.38", "angles_at_X_from_M_degrees": [90, 138], "distances_Å": {"M–X": 1.64}, "Bader_charges": {"M": 3.18, "X": -1.52}, "gap_at_Γ_eV": {"r²SCAN+rVV10": 3.23, "PBE0-D3(BJ)": 4.96}}, "before the top": {"distances_Å": {"M–X": 1.65, "M–Y": 3.45, "Y–H": 0.99, "X–H": 3.06}, "Bader_charges": {"M": 3.18, "X": -1.53, "Y": -1.38, "H": 0.65}, "Y's_neighbours_Å": "H 0.99, H 0.99, Si 1.97", "other_bonds_changed": {"made": {"Si–O(Y)": 1}}, "gap_at_Γ_eV": {"r²SCAN+rVV10": 3.26, "PBE0-D3(BJ)": 4.99}}, "top": {"distances_Å": {"M–X": 1.7, "M–Y": 2.7, "Y–H": 1.49, "X–H": 1.07}, "Bader_charges": {"M": 3.18, "X": -1.5, "Y": -1.32, "H": 0.66}, "other_bonds_changed": {"made": {"Hf–O(Y)": 1}}, "gap_at_Γ_eV": {"r²SCAN+rVV10": 3.26, "PBE0-D3(BJ)": 4.99}}, "products": {"distances_Å": {"M–X": 1.77, "M–Y": 1.85, "Y–H": 2.17, "X–H": 0.98}, "Bader_charges": {"M": 3.2, "X": -1.44, "Y": -1.4, "H": 0.65}, "Y's_neighbours_Å": "H 0.98, Si 1.85, Hf 2.37", "other_bonds_changed": {"made": {"Hf–O(Y)": 1}, "parted": {"Hf–O(X)": 1}}, "gap_at_Γ_eV": {"r²SCAN+rVV10": 3.27, "PBE0-D3(BJ)": 5.01}}, "atoms_about_M_at_the_top_Å": "Si(M) 0.00 0.00 0.00; O -1.20 -0.77 -0.72; O -0.60 0.90 1.28; N 1.17 -0.90 0.81; O(X) 0.85 1.23 -0.79; H(H) 1.08 0.70 -1.70; O(Y) 0.92 -0.56 -2.47; H 0.01 -0.46 -2.80; Hf 0.53 -0.25 2.93; Hf 2.98 0.22 0.60; Hf 1.56 3.37 0.11; O 3.23 2.23 0.28; O 3.86 0.16 -1.20; O -0.44 -2.76 -3.07; Hf 1.68 -2.54 -3.14; N 3.16 -0.78 -3.81; Si 2.51 0.40 -4.82", "rates": {"25 °C": {"log10_prefactor_per_s": 14.5, "log10_rate_once_there_per_s": 3.0, "log10_rate_at_1_bar_per_s": 3.0, "its_range_over_the_methods": [1.5, 3.0], "free_energy_of_reaction_eV": 0.06}, "400 °C": {"log10_prefactor_per_s": 13.8, "log10_rate_once_there_per_s": 8.7, "log10_rate_at_1_bar_per_s": 6.1, "its_range_over_the_methods": [4.1, 6.1], "free_energy_of_reaction_eV": 0.67}, "900 °C": {"log10_prefactor_per_s": 13.6, "log10_rate_once_there_per_s": 10.7, "log10_rate_at_1_bar_per_s": 5.7, "its_range_over_the_methods": [4.5, 5.7], "free_energy_of_reaction_eV": 1.44}}}}, {"cell": 3, "atoms_M_and_X": [98, 51], "chosen_for": "being typical", "outcome": "The path has one saddle. The barrier counts from another minimum of the molecule's, which lies 0.51 eV under the path's start. That minimum was found close by in another search, which may not be among these runs. The molecule rests on another atom than M, and the barrier includes its move from there, where it may split more easily. The products' lowest form is 0.16 eV under the path's own end.", "over_the_free_gas_and_the_bare_film_eV": {"before the top": {"r²SCAN+rVV10": -0.29, "r²SCAN": -0.03, "rev-vdW-DF2": -0.08, "PBE0-D3(BJ)": -0.26}, "top": {"r²SCAN+rVV10": 2.08, "r²SCAN": 2.36, "rev-vdW-DF2": 2.08, "PBE0-D3(BJ)": 2.23}, "products": {"r²SCAN+rVV10": 0.53, "r²SCAN": 0.83, "rev-vdW-DF2": 0.6, "PBE0-D3(BJ)": 0.68}}, "barrier_eV": {"r²SCAN+rVV10": 2.37, "r²SCAN": 2.39, "rev-vdW-DF2": 2.16, "PBE0-D3(BJ)": 2.49}, "r²SCAN+rVV10": {"zero-point_energies_to_add_eV": {"before the top": 0.1, "top": 0.03, "products": 0.13}, "top's_imaginary_wavenumber_with_the_rest_of_the_film_held_per_cm": 105, "bare_film": {"M's_neighbours_Å": "O 1.61, O 1.62, N 1.68, O 1.70", "X's_neighbours_Å": "Si 1.64, Si 1.70, Hf 2.66", "angles_at_X_from_M_degrees": [121, 127], "distances_Å": {"M–X": 1.7}, "Bader_charges": {"M": 3.2, "X": -1.63}, "gap_at_Γ_eV": {"r²SCAN+rVV10": 3.23, "PBE0-D3(BJ)": 4.96}}, "before the top": {"distances_Å": {"M–X": 1.68, "M–Y": 3.67, "Y–H": 1.06, "X–H": 2.69}, "Bader_charges": {"M": 3.2, "X": -1.63, "Y": -1.36, "H": 0.64}, "Y's_neighbours_Å": "H 1.00, H 1.06, Hf 2.32, Hf 2.42", "other_bonds_changed": {"made": {"Hf–O(Y)": 2}}, "gap_at_Γ_eV": {"r²SCAN+rVV10": 3.27, "PBE0-D3(BJ)": 4.99}}, "top": {"distances_Å": {"M–X": 3.13, "M–Y": 2.42, "Y–H": 1.32, "X–H": 1.07}, "Bader_charges": {"M": 3.09, "X": -1.49, "Y": -1.34, "H": 0.67}, "other_bonds_changed": {"made": {"Hf–O(Y)": 1}}, "gap_at_Γ_eV": {"r²SCAN+rVV10": 3.24, "PBE0-D3(BJ)": 4.97}}, "products": {"distances_Å": {"M–X": 3.15, "M–Y": 1.72, "Y–H": 2.47, "X–H": 0.99}, "Bader_charges": {"M": 3.17, "X": -1.49, "Y": -1.44, "H": 0.69}, "Y's_neighbours_Å": "H 0.97, Si 1.72, Hf 2.29", "other_bonds_changed": {"made": {"Hf–O(Y)": 1}}, "gap_at_Γ_eV": {"r²SCAN+rVV10": 3.19, "PBE0-D3(BJ)": 4.92}}, "atoms_about_M_at_the_top_Å": "Si(M) 0.00 0.00 0.00; O -0.62 -0.97 -1.07; O -0.87 0.90 0.98; N 1.59 -0.08 0.38; O(Y) -1.18 1.50 -1.48; H(H) -0.18 2.29 -1.12; Si 1.96 0.20 2.02; Si -2.49 1.33 0.91; Hf -2.19 -0.29 -2.20; O(X) 0.77 2.75 -1.29; O -3.20 0.55 -0.36; H -1.87 2.19 -1.64; O 1.92 0.73 -2.63; O 3.18 2.00 -0.23; Si 1.21 2.27 -2.81; O -2.36 1.07 -3.62; O 0.13 2.04 -3.97; Hf 2.54 3.96 -0.82; N 1.46 4.56 0.92; O -3.21 3.36 -1.66; N 2.36 3.48 -2.99; O 0.03 5.05 -3.05", "rates": {"25 °C": {"log10_prefactor_per_s": 13.9, "log10_rate_once_there_per_s": -26.1, "log10_rate_at_1_bar_per_s": -30.6, "its_range_over_the_methods": [-35.4, -30.6], "free_energy_of_reaction_eV": 1.12}, "400 °C": {"log10_prefactor_per_s": 13.6, "log10_rate_once_there_per_s": -4.1, "log10_rate_at_1_bar_per_s": -11.2, "its_range_over_the_methods": [-13.3, -11.2], "free_energy_of_reaction_eV": 1.77}, "900 °C": {"log10_prefactor_per_s": 13.5, "log10_rate_once_there_per_s": 3.4, "log10_rate_at_1_bar_per_s": -4.4, "its_range_over_the_methods": [-5.6, -4.4], "free_energy_of_reaction_eV": 2.61}}}}], "run_times": ["r²SCAN+rVV10 relaxation of the film alone, in VASP, 3 runs (110 atoms): 228 to 423 s each on 16 vCPUs (AMD EPYC, Intel Xeon).", "a search for the reaction's paths with the learned potential PET-MAD and D3(BJ), 3 runs (113 atoms): 4,225 to 7,669 s each on 8 vCPUs (AMD EPYC, Intel Xeon).", "r²SCAN+rVV10 search for the saddle and its two sides, in VASP, with the learned potential PET-MAD choosing the steps, 5 runs (113 atoms): 1,675 to 4,753 s each on 16 vCPUs (AMD EPYC, Intel Xeon).", "r²SCAN+rVV10 relaxation of the products, in VASP, with the learned potential PET-MAD choosing the steps, 5 runs (113 atoms): 239 to 540 s each on 16 vCPUs (AMD EPYC, Intel Xeon).", "r²SCAN+rVV10 relaxation of the film once the gas is taken out, in VASP, with the learned potential PET-MAD choosing the steps, 5 runs (110 atoms): 362 to 647 s each on 16 vCPUs (AMD EPYC, Intel Xeon).", "a search for the molecule's other poses with the learned potential PET-MAD and D3(BJ), 5 runs (113 atoms): 99 to 194 s each on 4 vCPUs (AMD EPYC).", "single points in r²SCAN+rVV10, then rev-vdW-DF2, then r²SCAN, then PBE0-D3(BJ), in VASP, 19 runs (3 to 113 atoms): 158 to 3,557 s each on 16 vCPUs (AMD EPYC, Intel Xeon).", "r²SCAN+rVV10 vibrations of the reacting atoms, by finite differences, in VASP, 20 runs (110 to 113 atoms): 731 to 3,430 s each on 16 vCPUs (AMD EPYC, Intel Xeon).", "r²SCAN+rVV10 single points with no spin, opposed spins and as a triplet, in VASP, 10 runs (113 atoms): 834 to 3,823 s each on 16 vCPUs (AMD EPYC, Intel Xeon).", "r²SCAN+rVV10 relaxation and vibrations of the free gas, in VASP (3 atoms): 507 s on 16 vCPUs (Intel Xeon)."]}